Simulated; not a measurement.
{"material": "amorphous SiO₂/largely crystalline HfO₂ with an oxide layer of 75% Ti and 25% Ho", "family": "dipole layers between amorphous silica and largely crystalline hafnia", "design": {"dopant": "Ho", "codopant": "Ti", "share": 75}, "added_cations_1e14_per_cm2": {"Ho": 1.81, "Ti": 5.44}, "method": "Learned potentials made this structure. NEP89 quenched the two films, and PET-MAD relaxed them, and then, with every mass set to 25 u, melted the middle of the stack at 5000 K, held it at 3200 K for 4.5 ps, cooled it to 1400 K in 9 ps and then to 100 K, and relaxed it. r²SCAN in our DFT code at 500 eV (PAW, Γ point, dipole correction) then relaxed it for up to 12 steps, towards 0.12 eV/Å. Atoms tagged 0 stayed where the potentials put them, and those tagged 2 moved as one body. The undoped stacks' and crystalline oxides' values were calculated beforehand in our DFT code, with the same PAW files. A threshold shift is the vacuum step of a blank, which is the same stack with a layer of HfO₂, less this stack's. The learned potential is poor for open 4f shells, so it melted Y in place of Ho, and only the DFT relaxation tells the two apart. There Ho is trivalent, with its 4f electrons held in the core, so their levels are left out of the gap.", "check_against_measurements": "This method missed its check: for six elements, differences between mean shifts were 0.32 V off, where 0.25 was allowed and predicting no change gives 0.44. That supports a large change's direction, and not its size. The other quantities are unchecked. No measured shift was compared for Ho. Measured with Ti alone, in other stacks: about +0.25 V for 1 nm of its oxide (Maeng et al., Applied Physics Letters 96, 082905, 2010).", "limits": "There is no silicon channel, gate metal or fixed charge, and the layer was put at the interface by hand. The potentials have no explicit long-range electrostatics. PET-MAD's energies favour large dipoles more than r²SCAN's do, so it probably exaggerates differences between layers. The slab's free faces can set its gap. The melt's height is fixed by an assumed volume for each oxide, which the added thickness mostly repeats.", "note": "This is one small glass. Its step scatters from glass to glass by 0.6 to 1.2 V, depending on the layer, so only the mean of many is a prediction. A state's shares are as our DFT code divides it among the atoms, and another division would give other shares.", "caution": "Some of these results are doubtful; see the notes after them.", "zero_of_the_shifts": "The blank only adds HfO₂ to HfO₂, which should shift nothing, yet its vacuum step lies 0.26 ± 0.05 V from that of the stack with no layer, for an unknown cause. So the zero of these shifts is unsure by about that much, and those from the blank were mostly more negative than the measured ones. This layer's mean shift is negative from the blank and positive from the stack with no layer, so the calculation doesn't show which way it moves a threshold.", "threshold_shift_of_all_cells_V": {"mean": -0.212, "standard_error": 0.063, "cells": 127, "mean_from_the_stack_with_no_layer": 0.057}, "r2SCAN": {"vacuum_step_hafnia_less_silica_eV": -0.922, "slab_gap_eV": 2.854, "highest_filled_state_shares": {"Si": 0.0, "O": 0.95, "Hf": 0.05, "Ti": 0.0, "Ho": 0.0}, "lowest_empty_state_shares": {"Si": 0.0, "O": 0.19, "Hf": 0.02, "Ti": 0.78, "Ho": 0.0}, "threshold_shift_V": -0.683, "largest_force_left_eV_per_angstrom": 0.051, "dopants": {"Ho": {"effective_coordination_number": 5.34, "oxygen_bond_angstrom": 2.255, "share_of_its_oxygens_on_Si": 0.36, "share_of_its_oxygens_on_Hf": 0.45}, "Ti": {"effective_coordination_number": 4.27, "oxygen_bond_angstrom": 1.872, "share_of_its_oxygens_on_Si": 0.29, "share_of_its_oxygens_on_Hf": 0.58}}, "Si_O_Si_bridges": 39, "oxygens_on_one_Si": 17, "O_O_bonds": 0}, "structure_from_the_learned_potentials": {"cell_angstrom": [10.5, 10.5, 29.0], "elements": "Si Si O O Si O O Si O Si Si Si O O O O Si Si O O O O Si O O O O O Si O Si O O O O O Si O Si O Si O O O O O O O O O Si O Si Si Si Si O Si O O O O O Si Si O O O O O O Si O Hf O Hf O O O O O O O O O Hf O Hf Hf O O O O O O Hf Hf O Hf Hf O O O O O O Hf Hf O Hf Hf Hf O O Hf O Hf O O Hf O Hf O O Hf Hf O Hf O O O O O O Hf O O O O Hf O Hf O O O O O O Ti O Ti Ti O O O Ti O O O Ti Ho O O Ho O O Ti", "tags": "01100001000110100010110101011010010101101011100000010111000111101101010122212111112121121221121211112112222111212221222222221211222111221122111111111111111111111111111", "positions_angstrom": [[4.136, 7.156, 6.301], [6.982, 9.644, 12.355], [6.048, 2.888, 13.403], [8.192, 3.64, 8.619], [0.783, 10.255, 5.953], [3.46, 0.611, 8.985], [5.888, 6.121, 8.52], [3.318, 5.513, 17.328], [10.328, 5.417, 7.898], [1.398, 2.364, 6.447], [1.23, 7.497, 5.872], [2.685, 3.581, 15.346], [0.68, 0.538, 13.658], [1.045, 3.868, 6.023], [2.874, 0.244, 11.683], [9.166, 0.664, 8.818], [3.33, 0.616, 7.378], [4.938, 7.411, 8.916], [6.403, 7.473, 15.944], [4.761, 0.127, 6.838], [4.174, 2.818, 15.34], [4.621, 9.439, 18.064], [5.347, 4.935, 7.498], [0.178, 9.425, 11.341], [4.253, 4.158, 8.407], [6.113, 6.667, 13.263], [7.31, 9.97, 7.054], [1.003, 6.194, 9.986], [9.516, 8.341, 10.952], [4.71, 5.647, 6.182], [8.542, 3.688, 10.177], [0.608, 2.029, 7.828], [0.932, 1.259, 5.318], [1.135, 1.074, 10.134], [3.703, 7.352, 7.86], [5.546, 4.989, 15.127], [5.804, 9.42, 7.122], [4.544, 4.941, 11.127], [6.479, 6.273, 14.779], [8.168, 1.87, 6.673], [10.419, 1.603, 9.237], [9.794, 10.191, 6.549], [6.97, 0.755, 12.105], [8.059, 8.952, 11.303], [3.218, 2.691, 10.422], [0.265, 6.257, 5.429], [1.03, 7.616, 7.502], [5.348, 8.243, 6.054], [2.071, 10.156, 6.971], [5.714, 8.797, 8.626], [7.937, 3.423, 7.046], [9.845, 2.678, 10.326], [8.584, 0.428, 7.296], [2.747, 1.111, 10.335], [4.04, 4.008, 10.033], [10.458, 5.716, 11.197], [6.418, 3.913, 6.869], [10.377, 4.962, 6.336], [2.784, 7.264, 5.444], [4.389, 7.402, 10.404], [9.9, 7.072, 11.904], [9.058, 5.15, 10.528], [0.525, 5.925, 14.506], [0.256, 6.779, 8.667], [5.652, 3.386, 14.884], [9.173, 8.112, 15.897], [2.973, 2.084, 6.748], [9.666, 7.835, 9.366], [0.846, 8.879, 5.102], [7.246, 9.118, 18.039], [8.918, 4.305, 6.091], [7.311, 2.291, 12.545], [3.678, 0.327, 23.834], [10.298, 7.325, 22.37], [6.164, 2.075, 22.07], [8.524, 5.584, 19.726], [6.162, 5.574, 22.078], [9.531, 3.775, 16.412], [3.727, 9.607, 15.204], [7.495, 3.796, 19.973], [8.004, 5.726, 14.79], [8.884, 0.5, 15.988], [0.913, 9.073, 22.078], [1.744, 2.496, 19.096], [0.911, 5.576, 22.084], [9.563, 6.115, 15.806], [2.91, 5.27, 15.702], [2.385, 2.076, 23.462], [3.655, 9.035, 19.834], [8.927, 3.824, 23.839], [8.888, 2.08, 21.875], [7.573, 7.375, 19.77], [10.03, 0.387, 20.263], [3.64, 2.082, 21.878], [7.526, 0.302, 19.848], [10.298, 3.825, 22.367], [3.562, 1.987, 19.797], [10.277, 9.24, 18.268], [0.9, 0.57, 18.694], [8.651, 2.097, 19.808], [6.163, 9.074, 22.075], [4.773, 1.719, 18.168], [10.019, 3.907, 19.975], [3.639, 9.073, 21.882], [3.676, 3.824, 23.837], [8.885, 5.574, 21.882], [2.384, 5.574, 23.467], [0.746, 7.337, 18.402], [1.765, 3.157, 16.6], [8.708, 9.075, 19.706], [2.384, 9.073, 23.466], [7.462, 9.339, 15.819], [8.927, 0.327, 23.829], [8.925, 7.325, 23.84], [7.633, 9.073, 23.463], [10.027, 7.282, 20.144], [10.301, 0.325, 22.362], [6.486, 3.824, 23.888], [3.635, 5.574, 21.88], [7.635, 2.076, 23.459], [3.675, 7.324, 23.835], [5.051, 0.325, 22.364], [6.488, 0.327, 23.888], [1.235, 3.823, 23.894], [0.513, 3.806, 17.999], [7.633, 5.573, 23.465], [6.847, 2.909, 15.892], [5.937, 3.651, 18.522], [1.238, 0.326, 23.888], [1.235, 7.327, 23.898], [6.485, 7.325, 23.891], [1.963, 0.147, 17.015], [4.937, 0.322, 20.223], [1.302, 8.561, 13.913], [5.047, 3.824, 22.363], [8.887, 9.071, 21.88], [4.857, 3.53, 20.198], [5.019, 7.573, 20.099], [0.913, 2.077, 22.075], [5.048, 7.323, 22.364], [1.965, 3.292, 13.991], [5.959, 7.383, 18.286], [4.134, 6.859, 17.539], [2.131, 7.925, 19.534], [5.511, 8.978, 12.197], [3.3, 7.025, 13.31], [8.698, 2.486, 13.331], [5.994, 0.19, 16.464], [1.423, 9.864, 12.578], [1.85, 5.476, 18.117], [8.459, 2.241, 16.485], [4.747, 7.281, 12.22], [7.34, 2.048, 18.131], [7.468, 9.425, 13.892], [7.361, 3.132, 11.114], [3.988, 0.037, 16.51], [9.881, 1.943, 18.116], [0.636, 4.611, 12.058], [9.76, 5.81, 17.949], [6.108, 0.31, 18.502], [0.297, 2.704, 12.85], [6.795, 5.516, 18.255], [1.294, 7.607, 16.397], [0.402, 9.667, 15.637], [2.408, 0.21, 19.908], [4.221, 4.274, 17.746], [1.98, 6.942, 14.652]]}, "structure_after_r2SCAN": {"cell_angstrom": [10.5, 10.5, 29.0], "elements": "Si Si O O Si O O Si O Si Si Si O O O O Si Si O O O O Si O O O O O Si O Si O O O O O Si O Si O Si O O O O O O O O O Si O Si Si Si Si O Si O O O O O Si Si O O O O O O Si O Hf O Hf O O O O O O O O O Hf O Hf Hf O O O O O O Hf Hf O Hf Hf O O O O O O Hf Hf O Hf Hf Hf O O Hf O Hf O O Hf O Hf O O Hf Hf O Hf O O O O O O Hf O O O O Hf O Hf O O O O O O Ti O Ti Ti O O O Ti O O O Ti Ho O O Ho O O Ti", "tags": "01100001000110100010110101011010010101101011100000010111000111101101010122212111112121121221121211112112222111212221222222221211222111221122111111111111111111111111111", "positions_angstrom": [[4.136, 7.156, 6.301], [7.1, 9.53, 12.209], [6.375, 2.702, 13.381], [8.192, 3.64, 8.619], [0.783, 10.255, 5.953], [3.46, 0.611, 8.985], [5.888, 6.121, 8.52], [3.823, 5.232, 17.045], [10.328, 5.417, 7.898], [1.398, 2.364, 6.447], [1.23, 7.497, 5.872], [2.995, 3.375, 15.007], [0.927, 0.363, 13.59], [1.045, 3.868, 6.023], [2.989, 0.194, 11.62], [9.166, 0.664, 8.818], [3.33, 0.616, 7.378], [4.938, 7.411, 8.916], [6.883, 7.264, 15.667], [4.761, 0.127, 6.838], [4.47, 2.633, 15.099], [5.17, 9.163, 17.751], [5.347, 4.935, 7.498], [0.244, 9.401, 11.241], [4.253, 4.158, 8.407], [6.508, 6.51, 12.995], [7.31, 9.97, 7.054], [1.002, 6.167, 9.983], [9.58, 8.315, 10.891], [4.71, 5.647, 6.182], [8.587, 3.705, 10.157], [0.608, 2.029, 7.828], [0.932, 1.259, 5.318], [1.172, 1.164, 10.202], [3.703, 7.352, 7.86], [5.843, 4.873, 14.907], [5.804, 9.42, 7.122], [4.759, 4.905, 11.092], [6.857, 6.072, 14.498], [8.168, 1.87, 6.673], [10.438, 1.598, 9.232], [9.794, 10.191, 6.549], [7.08, 0.636, 11.957], [8.097, 8.883, 11.087], [3.297, 2.698, 10.452], [0.265, 6.257, 5.429], [1.03, 7.616, 7.502], [5.348, 8.243, 6.054], [2.071, 10.156, 6.971], [5.714, 8.797, 8.626], [7.937, 3.423, 7.046], [9.91, 2.729, 10.267], [8.584, 0.428, 7.296], [2.805, 1.125, 10.34], [4.133, 3.996, 10.037], [10.452, 5.692, 11.194], [6.418, 3.913, 6.869], [10.377, 4.962, 6.336], [2.784, 7.264, 5.444], [4.364, 7.363, 10.383], [9.948, 7.074, 11.889], [9.041, 5.185, 10.508], [0.882, 5.719, 14.434], [0.256, 6.779, 8.667], [5.95, 3.261, 14.808], [9.639, 7.858, 15.639], [2.973, 2.084, 6.748], [9.679, 7.818, 9.318], [0.846, 8.879, 5.102], [7.771, 8.893, 17.749], [8.918, 4.305, 6.091], [7.548, 2.109, 12.45], [4.308, 0.09, 23.498], [10.928, 7.087, 22.035], [6.794, 1.838, 21.735], [9.068, 5.346, 19.434], [6.791, 5.337, 21.742], [9.848, 3.524, 16.162], [4.276, 9.295, 14.915], [8.085, 3.547, 19.574], [8.337, 5.418, 14.482], [9.341, 0.264, 15.738], [1.542, 8.836, 21.742], [2.316, 2.293, 18.745], [1.54, 5.338, 21.748], [9.834, 5.84, 15.581], [3.284, 5.02, 15.45], [3.015, 1.838, 23.127], [4.208, 8.802, 19.522], [9.556, 3.586, 23.503], [9.517, 1.843, 21.539], [8.142, 7.138, 19.448], [10.629, 0.145, 19.934], [4.27, 1.845, 21.543], [8.107, 0.039, 19.578], [10.927, 3.588, 22.032], [4.148, 1.807, 19.458], [10.841, 9.012, 17.933], [1.495, 0.379, 18.387], [9.219, 1.832, 19.498], [6.792, 8.837, 21.739], [5.32, 1.455, 17.85], [10.599, 3.661, 19.691], [4.268, 8.836, 21.546], [4.306, 3.587, 23.501], [9.514, 5.336, 21.546], [3.014, 5.336, 23.131], [1.309, 7.086, 18.131], [2.053, 2.908, 16.219], [9.282, 8.836, 19.387], [3.013, 8.836, 23.13], [7.931, 9.124, 15.558], [9.556, 0.09, 23.493], [9.555, 7.087, 23.505], [8.263, 8.836, 23.127], [10.6, 7.053, 19.829], [10.931, 0.088, 22.026], [7.115, 3.586, 23.552], [4.265, 5.336, 21.545], [8.264, 1.838, 23.123], [4.305, 7.086, 23.5], [5.68, 0.088, 22.028], [7.117, 0.089, 23.552], [1.865, 3.586, 23.558], [0.986, 3.579, 17.723], [8.262, 5.336, 23.13], [7.089, 2.862, 15.918], [6.516, 3.417, 18.112], [1.868, 0.088, 23.553], [1.865, 7.089, 23.562], [7.114, 7.088, 23.555], [2.51, -0.097, 16.702], [5.539, 0.083, 19.89], [1.637, 8.363, 13.708], [5.677, 3.587, 22.027], [9.517, 8.834, 21.544], [5.476, 3.294, 19.857], [5.583, 7.341, 19.785], [1.543, 1.839, 21.739], [5.677, 7.085, 22.029], [2.307, 3.112, 13.621], [6.484, 7.138, 17.979], [4.664, 6.564, 17.252], [2.689, 7.683, 19.252], [5.644, 8.844, 12.133], [3.681, 6.776, 13.246], [8.977, 2.188, 13.192], [6.503, -0.018, 16.162], [1.58, 9.715, 12.451], [2.363, 5.224, 17.852], [8.845, 1.993, 16.198], [5.015, 7.088, 12.101], [7.876, 1.718, 17.86], [7.778, 9.276, 13.656], [7.48, 3.053, 11.102], [4.51, -0.253, 16.207], [10.415, 1.696, 17.802], [0.569, 4.539, 12.044], [10.28, 5.558, 17.666], [6.654, 0.06, 18.236], [0.545, 2.529, 12.602], [7.35, 5.293, 17.898], [1.92, 7.502, 16.186], [0.83, 9.446, 15.489], [3.01, 0.006, 19.575], [4.701, 3.973, 17.46], [2.343, 6.755, 14.518]]}, "notes_on_the_results": {"known_limit": "Where our DFT code holds a lanthanide's 4f shell in the core, it uses pslibrary's PAW files with an added f projector. That projector was set by agreement with VASP, so a repeat in VASP isn't wholly independent. "}, "run_times": ["melt and quench of 2 cells with the learned potential PET-MAD, 64 runs (167 atoms): 1,998 to 6,622 s each on 4 vCPUs (AMD EPYC, Intel Xeon).", "r²SCAN relaxation in our DFT code, 128 runs (167 atoms): 124 to 1,223 s each on 16 vCPUs (AMD EPYC, Intel Xeon).", "HSE06 single point in our DFT code, 4 runs (167 atoms): 518 to 1,206 s each on 16 vCPUs (AMD EPYC, Intel Xeon)."]}